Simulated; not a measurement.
{"material": "amorphous Si₆₁Al₃₀Ge₉ oxide", "family": "silicate glasses and oxynitrides", "design": {"base": "Si", "second": "Al", "second_percent": 30, "third": "Ge", "third_percent": 9, "fourth": null, "fourth_percent": 0, "nitrogen": 0}, "nominal_atomic_percent": {"Al": 10.53, "Ge": 3.16, "O": 64.91, "Si": 21.4}, "method": "One cell of this glass, which learned potentials quenched from the melt and DFT then relaxed. One cell's values scatter about the glass's. Springs kept the hot anions from pairing. So fast a quench leaves more disorder than a real glass has, and the composition may really crystallise or unmix. VASP then calculated the cells in r²SCAN+rVV10 at one k-point, without spin. A cell counts as relaxed if no force is over 0.15 eV/Å. A learned potential proposes how the ions follow a strain or a field, and directions in which it slides are pinned. That can leave one cell's modulus a fifth too high. The moduli are Voigt's averages, an upper bound. Neighbours are counted within 1.32 times the cation's usual distance to its three nearest anions, and their means are over the cations. The mean bond length averages each kind of bond's median. The formation energy is from the elements' crystals and molecules, whose runs had their own cutoff and k-meshes, with no correction. The electrons' responses are plain r²SCAN's. The spectrum is of independent electrons on a finer mesh, with the empty bands raised by HSE06's shift. Tauc's line is fitted where α is 30,000 to 200,000 per cm, and no gap is given where it ends well below the cells' lowest transitions. The index is at 633 nm, from ε∞ in a finite field, with that spectrum's dispersion.", "check_against_measurements": {"summary": "Against measurements on dense films and bulk glasses of oxides and oxynitrides, this method's mean error, and its root-mean-square error in a change, were: density 1% low and 5% (45 cases); Young's modulus 18% low and 21% (29 cases); index 1% high and 3% (34 cases); dielectric constant κ 3% low and 37% (76 cases); Tauc gap 13% low and 23% (31 cases, and 1 with no value). Over amorphous materials of all sorts, they were 1% high and 2% for 50 bond lengths, and 1% high and 13% for 53 coordination numbers. No formation energy or thermal conductivity was compared.", "properties": {"density": {"bar": "met", "least_change_taken_as_resolved": "12%"}, "Young's modulus": {"bar": "missed, with an error in a change of 21% (23% among films), against a bar of 11% and 64% for predicting no change", "least_change_taken_as_resolved": "26%"}, "refractive index": {"bar": "missed, with an error in a change of 4.1% among films, against a bar of 3.5% and 19% for predicting no change", "least_change_taken_as_resolved": "7%"}, "dielectric constant κ": {"bar": "missed, with an error in a change of 37% (45% among films), against a bar of 15% and 90% for predicting no change", "least_change_taken_as_resolved": "45%"}, "Tauc gap": {"bar": "missed, with an error in a change of 23%, against a bar of 9% and 39% for predicting no change", "least_change_taken_as_resolved": "26%"}, "mean bond length": {"bar": "missed, with an error in a change of 2.7% among films, against a bar of 2% and 22% for predicting no change", "least_change_taken_as_resolved": "4%"}, "mean coordination number": {"bar": "missed, with an error in a change of 13% (15% among films), against a bar of 10% and 69% for predicting no change", "least_change_taken_as_resolved": "17%"}}}, "atoms_in_the_cell": {"Al": 10, "Ge": 3, "O": 63, "Si": 21}, "density_g_per_cm3": 2.739, "youngs_modulus_gpa": 85.329, "mean_coordination": 4.118, "mean_bond_length_angstrom": 1.671, "formation_energy_ev_per_atom": -2.855, "static_dielectric_constant": 5.585, "refractive_index": 1.565, "tauc_gap_ev": 5.618, "bulk_modulus_gpa": 58.789, "shear_modulus_gpa": 33.912, "electronic_dielectric_constant": 2.417, "hse06_gap_between_levels_at_gamma_ev": 5.627, "failures": [], "structure_from_the_learned_potential": {"cubic_cell_side_angstrom": 10.869, "positions_angstrom": {"Al": [[0.064, 8.053, 6.993], [9.028, 6.373, 0.92], [8.48, 0.51, 2.605], [10.615, 0.584, 0.109], [6.678, 7.02, 9.624], [2.904, 8.874, 0.081], [8.506, 3.168, 0.695], [1.774, 8.376, 4.215], [4.481, 5.382, 5.172], [3.007, 10.694, 2.656]], "Ge": [[8.572, 3.583, 3.686], [6.459, 7.896, 4.783], [7.983, 10.034, 10.441]], "O": [[10.212, 3.914, 3.277], [1.507, 10.08, 3.748], [5.808, 2.635, 3.77], [4.808, 6.854, 1.977], [7.792, 10.647, 1.145], [10.444, 4.827, 9.0], [7.851, 0.393, 9.198], [5.703, 8.854, 6.171], [9.693, 0.045, 4.047], [7.897, 5.203, 3.692], [3.869, 10.016, 10.082], [3.167, 4.908, 0.588], [4.372, 0.413, 3.432], [7.248, 8.641, 9.867], [1.173, 8.895, 0.295], [3.565, 5.097, 8.886], [7.255, 2.837, 10.367], [8.155, 7.755, 4.655], [1.534, 5.224, 7.287], [6.058, 4.49, 1.838], [3.512, 8.104, 4.112], [9.187, 4.697, 0.812], [8.265, 2.429, 2.346], [0.817, 1.896, 3.966], [1.307, 2.844, 8.381], [4.055, 2.781, 1.839], [9.867, 1.066, 6.451], [9.514, 1.948, 10.504], [9.762, 6.902, 7.534], [7.839, 10.319, 6.221], [3.66, 6.737, 6.651], [1.751, 0.692, 1.892], [5.59, 10.654, 8.031], [1.185, 7.03, 3.274], [0.629, 8.554, 8.583], [10.408, 3.65, 6.635], [8.327, 2.84, 5.246], [9.399, 7.074, 2.446], [1.201, 7.395, 5.678], [5.887, 8.696, 3.349], [1.538, 3.515, 1.995], [3.589, 9.192, 1.785], [5.529, 7.342, 8.335], [10.066, 6.052, 4.843], [1.434, 4.641, 4.47], [1.027, 0.647, 9.86], [9.985, 7.16, 10.311], [4.188, 4.721, 3.643], [3.172, 7.305, 10.318], [8.397, 2.608, 7.949], [9.841, 9.85, 10.389], [5.385, 5.922, 10.526], [10.237, 0.568, 1.863], [3.179, 0.97, 8.363], [2.682, 2.526, 10.536], [10.331, 9.374, 6.071], [7.282, 6.748, 0.853], [5.585, 0.734, 5.666], [5.865, 6.367, 5.226], [3.924, 4.295, 6.39], [7.964, 5.928, 9.206], [7.088, 0.351, 3.622], [3.572, 9.191, 7.602]], "Si": [[9.24, 2.54, 6.564], [5.941, 5.969, 1.227], [0.485, 4.114, 7.859], [4.441, 8.188, 2.804], [8.186, 1.955, 9.414], [9.502, 6.156, 8.904], [8.889, 6.525, 3.848], [3.146, 5.279, 7.365], [5.721, 1.012, 4.054], [0.86, 3.456, 3.458], [2.05, 1.719, 9.285], [9.405, 10.591, 5.673], [5.012, 3.651, 2.8], [4.032, 10.472, 8.565], [3.727, 5.843, 10.29], [2.806, 3.381, 1.008], [0.058, 8.594, 10.064], [4.584, 7.976, 7.264], [0.544, 0.514, 3.076], [0.769, 6.143, 4.546], [6.272, 10.489, 6.575]]}}, "structure_relaxed_by_dft": {"cubic_cell_side_angstrom": 10.813, "positions_angstrom": {"Al": [[0.092, 8.001, 6.994], [9.019, 6.364, 0.942], [8.252, 0.533, 2.524], [0.0, 0.57, 0.307], [6.706, 6.967, 9.574], [2.942, 8.802, 0.041], [8.561, 3.15, 0.735], [1.771, 8.325, 4.188], [4.463, 5.347, 5.093], [2.813, 10.657, 2.533]], "Ge": [[8.47, 3.569, 3.709], [6.432, 7.883, 4.736], [8.034, 9.969, 10.382]], "O": [[10.131, 3.796, 3.32], [1.417, 10.002, 3.676], [5.658, 2.634, 3.767], [4.787, 6.875, 1.945], [7.581, 10.546, 1.107], [10.458, 4.771, 8.988], [7.989, 0.379, 9.124], [5.689, 8.807, 6.147], [9.626, 0.045, 4.099], [7.861, 5.217, 3.666], [3.885, 10.008, 10.055], [3.074, 4.944, 0.541], [4.161, 0.475, 3.344], [7.376, 8.563, 9.72], [1.235, 8.757, 0.341], [3.623, 5.002, 8.807], [7.318, 2.781, 10.37], [8.136, 7.757, 4.664], [1.56, 5.214, 7.245], [6.021, 4.491, 1.85], [3.507, 8.128, 4.102], [9.2, 4.693, 0.865], [8.136, 2.438, 2.358], [0.857, 1.811, 3.922], [1.296, 2.784, 8.223], [4.008, 2.801, 1.735], [9.85, 1.105, 6.455], [9.607, 1.933, 10.547], [9.759, 6.823, 7.513], [7.778, 10.344, 6.181], [3.684, 6.689, 6.604], [1.449, 0.562, 1.701], [5.612, 10.626, 8.02], [1.232, 6.948, 3.257], [0.651, 8.509, 8.575], [10.348, 3.703, 6.55], [8.211, 2.837, 5.276], [9.383, 7.102, 2.454], [1.203, 7.366, 5.656], [5.872, 8.713, 3.311], [1.492, 3.48, 1.981], [3.537, 9.17, 1.75], [5.55, 7.294, 8.296], [10.028, 6.014, 4.828], [1.425, 4.568, 4.476], [1.028, 0.574, 9.728], [9.967, 7.098, 10.279], [4.078, 4.737, 3.559], [3.227, 7.286, 10.117], [8.444, 2.654, 7.981], [9.875, 9.782, 10.496], [5.385, 5.878, 10.473], [9.983, 0.546, 1.921], [3.205, 0.992, 8.294], [2.549, 2.538, 10.449], [10.268, 9.333, 6.12], [7.271, 6.741, 0.844], [5.407, 0.671, 5.613], [5.836, 6.337, 5.111], [3.919, 4.242, 6.292], [7.957, 5.831, 9.179], [6.92, 0.362, 3.596], [3.587, 9.153, 7.582]], "Si": [[9.194, 2.574, 6.555], [5.926, 5.966, 1.231], [0.502, 4.099, 7.784], [4.417, 8.208, 2.779], [8.296, 1.932, 9.424], [9.493, 6.087, 8.889], [8.862, 6.526, 3.845], [3.173, 5.219, 7.3], [5.53, 1.005, 4.008], [0.849, 3.388, 3.463], [2.015, 1.688, 9.174], [9.362, 10.56, 5.725], [4.926, 3.654, 2.75], [4.05, 10.445, 8.532], [3.743, 5.807, 10.182], [2.73, 3.413, 0.952], [0.093, 8.535, 10.064], [4.587, 7.929, 7.242], [0.31, 0.437, 3.152], [0.79, 6.084, 4.539], [6.212, 10.454, 6.532]]}}, "run_times": ["melt and quench on the learned potential PET-MAD-S 1.6 (with VASP's single points, to correct its pressure), 6 runs (97 to 102 atoms): 4,599 to 6,062 s each on 4 vCPUs (Intel Xeon).", "r²SCAN+rVV10 relaxation in VASP, 6 runs (97 to 102 atoms): 429 to 1,832 s each on 16 vCPUs (AMD EPYC, Intel Xeon).", "r²SCAN response to a field in VASP, 4 runs (97 to 102 atoms): 1,320 to 2,089 s each on 16 vCPUs (AMD EPYC).", "r²SCAN response to a field in VASP (again, by damped steps, as the Born charges had missed their sum rule) (97 atoms): 2,574 s on 16 vCPUs (Intel Xeon).", "r²SCAN+rVV10 force constants in VASP, 4 runs (97 to 102 atoms): 1,057 to 1,954 s each on 16 vCPUs (AMD EPYC, Intel Xeon).", "r²SCAN+rVV10 elastic constants in VASP, 6 runs (97 to 102 atoms): 1,451 to 2,445 s each on 16 vCPUs (AMD EPYC, Intel Xeon).", "HSE06 levels in VASP, 4 runs (97 to 102 atoms): 173 to 198 s each on 16 vCPUs (AMD EPYC).", "r²SCAN optical spectrum in VASP, 4 runs (97 to 102 atoms): 347 to 818 s each on 16 vCPUs (AMD EPYC, Intel Xeon)."]}